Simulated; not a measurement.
{"material": "amorphous Zr₂Al₂O₇", "defect": "Si in place of O", "method": "These results are calculated by density functional theory, in the hybrid HSE06 unless a key names another functional. The film is modelled by 6 periodic cells, with no surface, which were chosen from 8 for a low energy and a wide gap. First the learned potential PET-MAD-S 1.6 quenched them from the melt at about 60 K/ps, with springs to keep hot anions from pairing. r²SCAN then aged each by keeping whichever of over 100 local disturbances lowered it, and r²SCAN+rVV10 relaxed it to zero stress. Plain r²SCAN then relaxed its atoms once more. Each site is a random O atom of a cell. The film only relaxes about the defect, and isn't melted or annealed with it, so an impurity that was there during growth may be bonded otherwise. Our plane-wave PAW DFT code relaxed each charge at fixed volume and spin, first in r²SCAN (500 eV) from distorted starts and from the neighbouring charges' structures, and then in HSE06 (450 eV) from the best of those, at Γ. Spin–orbit coupling and zero-point motion are left out. Charged cells have Kumagai and Oba's correction, and vertical levels that of Gake et al., both in our own code, with the film's dielectric constants from perturbation theory in r²SCAN, at Γ in one to three of its cells.", "known_error": "In our tests, mostly on vacancies, H and main-group guests in oxides and nitrides, a site's thermodynamic level in HSE06 moved by 0.05 eV in VASP at the same structures (root mean square), by 0.2 in a cell four times as large, and by 0.2 with 60% more starts, which moved a mean of six sites by 0.1. Most hardly moved, and a few by 1 eV or more. Those starts moved HSE06's vertical levels by 0.4 eV, and formation energies in both HSE06 and r²SCAN by 0.2, apart from two sites in Si₃N₄. Where we compared them, HSE06's gaps of such cells lay from about 1.5 eV under measured ones (SiO₂ and AlN) to about 1 over (Nb₂O₅), so whether a level near an edge is in a real film's gap isn't settled.", "check_against_measurements": "In HSE06, eleven vertical levels in amorphous oxides were 0.9 eV from measured absorption, photoemission and detrapping energies (root mean square), which misses our bar of 0.6, though an absorption also has the attraction that these leave out. The error in a change was 1.2 eV, against 2.1 for predicting none. HSE06's thermodynamic levels in two silicate glasses failed against redox potentials in melts: under 80% of pairs were in order, and changes were worse than predicting none. A melt compensates each charge and these cells don't, and the errors follow the defect's charge, by about 1 eV for each unit.", "definitions": "A level is the Fermi level at which two relaxed charges are equal in energy, whatever barrier lies between them. A vertical level keeps the atoms of its first charge, and has no attraction between electron and hole. Each method's edges are its own highest filled and lowest empty levels of the same cell with nothing added. They can be tail states, and they and the film's own traps can lie on the miscoordinated atoms that a fast quench leaves. U is the level at which a charge gains an electron less that at which it loses one. It is given only at sites where every carrier is on or beside the defect, so its mean needn't be the difference of the mean levels. A carrier counts as spread if under about half of it lies in a sphere of 15 atoms' volume. So small a cell can't hold a shallow, hydrogen-like state. A state with no unpaired electron is spin-restricted. Each method has its own state of each charge, which is the lowest that it found, except that one with a spread carrier has to be 0.7 eV lower to count, and one with a carrier trapped elsewhere 0.5 eV. Charges that weren't tried can be lower, as the film itself can trap further carriers. A bond is any contact within 0.45 Å of the covalent radii's sum that no third atom bridges at over 80°. Formation energies have the Fermi level at the method's own valence edge, and exchange atoms with Si and O₂ molecules. They leave out what the glass itself gained, where undoing the defect shows a gain. An atom's spin or share is that in its Voronoi cell.", "charges_tried": ["+2", "+1", "0", "−1", "−2"], "site": "1 of 6", "place_angstrom": [8.28, 4.87, 8.16], "bonds_of_the_O_that_was_there_in_r2scan": "Al at 1.94, Zr at 2.15, Zr at 2.21, Zr at 2.23 Å", "the_host_cells_atoms_by_number_of_bonds_in_r2scan": {"Al": {"4": 6, "5": 12, "6": 2}, "O": {"3": 49, "4": 20, "5": 1}, "Zr": {"5": 1, "6": 5, "7": 11, "8": 3}}, "structure_before_relaxing_made_from_the_r2scan_host": {"lattice_angstrom": [[10.687, 0.014, -0.02], [0.013, 10.925, -0.003], [-0.019, -0.003, 10.468]], "positions_angstrom": {"Al1": [6.76, 8.61, 7.38], "Al2": [6.93, 5.65, 7.02], "Al3": [1.57, 10.05, 5.78], "Al4": [-0.47, 3.11, 3.59], "Al5": [4.49, 10.68, 9.73], "Al6": [6.2, 10.56, 2.06], "Al7": [4.22, 9.47, 6.69], "Al8": [9.28, 9.75, 7.52], "Al9": [1.66, 5.19, 5.63], "Al10": [7.29, 9.53, 4.71], "Al11": [7.59, 9.87, 10.31], "Al12": [4.49, 6.7, 8.56], "Al13": [7.41, 6.09, 4.16], "Al14": [9.52, 4.32, 1.08], "Al15": [3.92, 2.64, 0.07], "Al16": [1.07, 5.98, 2.55], "Al17": [9.47, 0.79, 5.26], "Al18": [6.32, 3.26, 4.87], "Al19": [4.49, 6.58, 5.16], "Al20": [0.92, 8.93, 2.6], "O21": [3.4, 10.61, 5.44], "O22": [5.0, 8.1, 7.64], "O23": [8.96, 2.8, 2.08], "O24": [4.42, 8.3, 1.84], "O25": [9.03, 2.48, 4.87], "O26": [7.28, 6.44, 2.33], "O27": [1.85, 5.67, 0.85], "O28": [8.64, 0.37, 6.73], "O29": [8.76, 5.89, 5.44], "O30": [1.59, 9.46, 4.12], "O31": [7.3, 7.07, 8.02], "O32": [1.84, 4.18, 7.26], "O33": [-0.1, 4.56, 2.58], "O34": [3.35, 9.39, 9.82], "O35": [4.6, 3.74, 5.22], "O36": [5.9, 10.43, 0.28], "O37": [7.5, 9.87, 8.48], "O38": [0.56, 0.66, 5.73], "O39": [7.86, 1.96, 8.69], "O40": [0.34, 3.85, 5.24], "O41": [8.67, 10.65, 4.12], "O42": [4.57, 6.05, 3.49], "O43": [3.37, 0.95, -0.08], "O44": [6.15, 1.55, 5.48], "O45": [7.76, 4.23, 10.83], "O46": [3.23, 2.04, 6.56], "O47": [9.56, 6.17, 0.76], "O48": [4.72, 6.81, 10.28], "O49": [3.39, 5.73, 6.22], "O50": [5.83, 9.82, 3.61], "O51": [10.38, 10.58, 8.75], "O52": [10.85, 1.46, 3.15], "O53": [6.22, 6.38, 5.51], "O54": [2.86, 2.98, 1.46], "O55": [1.32, 1.43, 8.67], "O56": [3.83, 11.28, 2.9], "O57": [-0.14, 3.57, 10.28], "O58": [8.04, 7.96, 3.96], "O59": [2.02, 7.59, 2.29], "O60": [8.65, 0.41, 0.11], "O61": [5.28, 2.63, 3.27], "O62": [5.44, 5.22, 8.05], "O63": [10.5, 7.3, 3.24], "O64": [6.11, 9.84, 6.15], "O65": [4.06, 8.25, 5.14], "O66": [10.73, 9.19, 6.3], "O67": [0.7, 6.62, 6.08], "O68": [2.1, 5.26, 3.86], "O69": [5.67, 2.58, 10.62], "O70": [5.45, 2.52, 7.94], "O71": [8.13, 8.13, -0.07], "O72": [1.08, 8.46, 9.91], "O73": [7.13, 3.94, 6.31], "O74": [0.46, 0.96, 0.63], "O75": [10.11, 9.51, 1.95], "O76": [4.85, 10.79, 8.02], "O77": [7.09, 1.13, 2.26], "O78": [2.7, 6.63, 8.82], "O79": [5.02, 4.55, 1.55], "O80": [10.09, 2.78, 7.62], "O81": [0.17, 5.92, 8.7], "O82": [8.25, 8.75, 6.21], "O83": [7.69, 9.65, 1.75], "O84": [3.33, 3.76, 9.31], "O85": [1.99, 10.05, 1.59], "O86": [2.6, 2.41, 3.89], "O87": [2.4, 9.23, 7.21], "O88": [7.17, 4.32, 3.7], "O89": [9.74, 8.08, 8.17], "Zr90": [3.94, 3.85, 7.23], "Zr91": [2.01, 1.23, 2.18], "Zr92": [6.78, 3.53, 9.09], "Zr93": [1.47, 4.69, 9.6], "Zr94": [6.59, 0.8, 7.35], "Zr95": [9.14, 0.49, 2.08], "Zr96": [9.2, 3.98, 6.33], "Zr97": [3.71, 4.08, 3.12], "Zr98": [3.67, 9.29, 3.45], "Zr99": [9.92, 1.6, 9.38], "Zr100": [9.8, 7.68, 5.22], "Zr101": [2.82, 7.72, 0.36], "Zr102": [8.96, 6.59, 9.25], "Zr103": [1.26, 2.2, 6.86], "Zr104": [5.43, 6.49, 1.69], "Zr105": [4.16, 1.43, 4.74], "Zr106": [1.51, 10.52, 9.91], "Zr107": [8.81, 7.86, 1.89], "Zr108": [6.8, 3.1, 1.9], "Zr109": [1.06, 7.73, 7.9], "Si110": [8.28, 4.87, 8.16]}}, "gap_in_hse06_ev": 5.54, "gap_in_r2scan_ev": 4.32, "levels": [{"charges": "+2/+1", "above_valence_edge_in_hse06_ev": 4.32, "below_conduction_edge_in_hse06_ev": 1.22, "above_valence_edge_in_r2scan_ev": 3.4, "notes_on_hse06": ["Here the spin changes on the atoms beside the Si, and hardly on the Si itself."]}, {"charges": "+1/0", "above_valence_edge_in_hse06_ev": 3.25, "below_conduction_edge_in_hse06_ev": 2.29, "above_valence_edge_in_r2scan_ev": 2.47, "notes_on_hse06": ["Here the spin changes on the atoms beside the Si, and hardly on the Si itself."]}, {"charges": "0/−1", "above_valence_edge_in_hse06_ev": 4.59, "below_conduction_edge_in_hse06_ev": 0.95, "above_valence_edge_in_r2scan_ev": 3.69, "notes_on_hse06": ["Here the spin changes on the atoms beside the Si, and hardly on the Si itself."]}, {"charges": "−1/−2", "above_valence_edge_in_hse06_ev": 4.82, "below_conduction_edge_in_hse06_ev": 0.73, "above_valence_edge_in_r2scan_ev": 3.98, "notes_on_hse06": ["Here the spin changes on the atoms beside the Si, and hardly on the Si itself."]}, {"charges": "+2/0", "above_valence_edge_in_hse06_ev": 3.78, "below_conduction_edge_in_hse06_ev": 1.76, "above_valence_edge_in_r2scan_ev": 2.93}], "vertical_levels": [{"from_charge": "+1", "to_charge": "+2", "above_valence_edge_in_hse06_ev": 3.24, "below_conduction_edge_in_hse06_ev": 2.3}, {"from_charge": "+1", "to_charge": "0", "above_valence_edge_in_hse06_ev": 5.16, "below_conduction_edge_in_hse06_ev": 0.39}, {"from_charge": "0", "to_charge": "+1", "above_valence_edge_in_hse06_ev": 2.29, "below_conduction_edge_in_hse06_ev": 3.25}, {"from_charge": "0", "to_charge": "−1", "above_valence_edge_in_hse06_ev": 5.36, "below_conduction_edge_in_hse06_ev": 0.18}, {"from_charge": "−1", "to_charge": "0", "above_valence_edge_in_hse06_ev": 3.74, "below_conduction_edge_in_hse06_ev": 1.81}, {"from_charge": "−1", "to_charge": "−2", "above_valence_edge_in_hse06_ev": 5.48, "below_conduction_edge_in_hse06_ev": 0.06}, {"from_charge": "−2", "to_charge": "−1", "above_valence_edge_in_hse06_ev": 4.08, "below_conduction_edge_in_hse06_ev": 1.46}], "u_by_charge_in_hse06_ev": {"+1": -1.07, "0": 1.34, "−1": 0.23}, "states_in_hse06": [{"charge": "+2", "unpaired_electrons": 0, "carriers": "on or beside the defect", "lowest_of_the_charges_tried_at_fermi_levels": "below 3.78 eV", "formation_energy_in_r2scan_ev": 2.71, "correction_included_in_hse06_ev": 0.53, "bonds_of_the_added_Si": "O at 1.70, O at 1.74, Zr at 2.62, Zr at 3.07 Å", "new_bonds_between_anions": ["O80–Si110 at 1.70 Å", "O81–Si110 at 1.74 Å"], "unpaired_electrons_tried_in_either_method": [0, 2], "starts": {"HSE06": 1, "r²SCAN": 21}, "largest_force_ev_per_angstrom": 0.028, "relaxed_positions_of_atoms_that_moved_over_0.15_angstrom": {"Al2": [6.7, 5.66, 6.82], "Al3": [1.45, 9.96, 5.83], "Al4": [0.53, 2.88, 3.64], "Al5": [4.56, 10.83, 9.81], "Al6": [6.15, 10.74, 2.15], "Al7": [4.17, 9.39, 6.55], "Al8": [9.14, 9.71, 7.6], "Al9": [1.7, 5.32, 5.78], "Al12": [4.17, 6.62, 8.19], "Al13": [7.35, 6.23, 4.0], "Al14": [9.93, 4.36, 1.11], "Al15": [4.13, 2.94, 0.22], "Al18": [6.13, 3.36, 4.93], "Al19": [4.39, 6.41, 4.98], "Al20": [0.92, 8.88, 2.75], "O21": [3.27, 10.49, 5.24], "O23": [8.59, 3.27, 1.18], "O24": [4.55, 8.15, 1.61], "O25": [9.5, 2.27, 4.45], "O28": [8.5, 0.37, 6.67], "O29": [8.9, 5.99, 4.88], "O30": [0.87, 9.01, 4.48], "O31": [7.32, 6.92, 7.83], "O33": [0.19, 4.38, 2.64], "O34": [3.33, 9.61, 10.05], "O35": [4.57, 4.18, 5.24], "O36": [5.96, 10.57, 0.34], "O40": [0.57, 3.85, 5.25], "O42": [4.68, 5.99, 3.24], "O43": [3.55, 1.22, -0.02], "O44": [5.92, 1.64, 5.5], "O45": [6.91, 5.33, 10.23], "O46": [3.18, 2.1, 6.34], "O48": [4.47, 6.77, 9.98], "O49": [3.39, 5.97, 6.45], "O51": [10.28, 10.73, 8.59], "O52": [10.95, 1.52, 2.52], "O53": [6.18, 6.44, 5.34], "O55": [1.39, 1.5, 8.47], "O56": [4.33, 11.29, 2.67], "O57": [0.16, 3.49, 10.3], "O61": [5.18, 2.77, 3.37], "O62": [5.37, 5.2, 7.89], "O63": [10.51, 7.22, 3.06], "O65": [3.98, 8.14, 4.99], "O66": [10.63, 9.14, 6.63], "O68": [2.23, 5.44, 4.0], "O69": [5.88, 2.6, 10.61], "O71": [7.76, 8.06, 0.08], "O74": [0.86, 0.6, 0.31], "O77": [7.2, 1.24, 2.43], "O78": [2.39, 6.6, 8.8], "O79": [4.95, 4.42, 1.37], "O80": [10.08, 2.93, 7.68], "O81": [-0.14, 5.62, 8.63], "O84": [3.46, 3.87, 9.33], "O85": [2.17, 10.14, 2.49], "O86": [2.39, 2.34, 3.76], "O87": [2.35, 9.39, 7.31], "O88": [7.3, 4.21, 3.83], "O89": [9.53, 8.07, 8.53], "Zr91": [2.21, 1.11, 1.75], "Zr93": [1.63, 4.7, 9.6], "Zr95": [9.19, 0.37, 2.17], "Zr96": [9.08, 4.1, 5.29], "Zr98": [3.9, 9.15, 3.24], "Zr100": [9.91, 7.86, 5.09], "Zr102": [8.54, 6.51, 9.48], "Zr103": [1.2, 2.29, 6.73], "Zr104": [5.59, 6.35, 1.18], "Zr105": [4.06, 1.31, 4.59], "Zr106": [1.64, 10.51, 9.26], "Zr109": [0.71, 7.65, 8.01], "Si110": [9.47, 4.5, 7.85]}}, {"charge": "+1", "unpaired_electrons": 1, "carriers": "on or beside the defect", "formation_energy_in_r2scan_ev": 6.11, "correction_included_in_hse06_ev": 0.17, "bonds_of_the_added_Si": "O at 1.72, O at 1.74, Zr at 2.61, Zr at 2.87 Å", "new_bonds_between_anions": ["O80–Si110 at 1.72 Å", "O81–Si110 at 1.74 Å"], "atoms_with_most_spin": [{"atom": "Zr92", "spin": 0.31, "from_the_added_atom_angstrom": 2.9, "bonds": "O at 2.07, O at 2.09, O at 2.10, O at 2.12, O at 2.48, O at 2.73, Si at 2.87 Å"}, {"atom": "Si110", "spin": 0.1}], "unpaired_electrons_tried_in_either_method": [1, 3], "starts": {"HSE06": 2, "r²SCAN": 19}, "largest_force_ev_per_angstrom": 0.016, "relaxed_positions_of_atoms_that_moved_over_0.15_angstrom": {"Al4": [0.53, 2.9, 3.64], "Al5": [4.54, 10.84, 9.81], "Al6": [6.16, 10.77, 2.16], "Al8": [9.13, 9.69, 7.6], "Al9": [1.74, 5.31, 5.75], "Al12": [4.19, 6.61, 8.19], "Al14": [9.93, 4.35, 1.07], "Al15": [4.14, 2.96, 0.25], "Al18": [6.16, 3.3, 4.93], "Al20": [0.92, 8.87, 2.75], "O21": [3.28, 10.53, 5.23], "O23": [8.63, 3.2, 1.15], "O24": [4.53, 8.13, 1.65], "O25": [9.51, 2.27, 4.47], "O28": [8.5, 0.34, 6.66], "O29": [8.92, 5.96, 4.92], "O30": [0.88, 8.99, 4.48], "O33": [0.18, 4.37, 2.61], "O34": [3.3, 9.62, 10.07], "O35": [4.49, 3.89, 5.24], "O36": [5.94, 10.57, 0.35], "O40": [0.58, 3.86, 5.25], "O42": [4.74, 5.97, 3.35], "O43": [3.56, 1.23, -0.01], "O44": [5.97, 1.59, 5.48], "O45": [6.92, 5.29, 10.32], "O48": [4.49, 6.79, 9.98], "O49": [3.44, 5.92, 6.38], "O51": [10.26, 10.71, 8.6], "O52": [10.97, 1.52, 2.54], "O55": [1.29, 1.54, 8.5], "O56": [4.34, 11.31, 2.69], "O57": [0.18, 3.48, 10.28], "O60": [8.78, 0.35, 0.18], "O62": [5.36, 5.18, 7.9], "O63": [10.5, 7.2, 3.08], "O65": [4.0, 8.21, 5.0], "O66": [10.63, 9.12, 6.64], "O68": [2.2, 5.41, 3.96], "O69": [5.89, 2.64, 10.64], "O71": [7.71, 8.04, 0.11], "O74": [0.86, 0.59, 0.33], "O77": [7.23, 1.26, 2.41], "O78": [2.41, 6.59, 8.76], "O79": [4.91, 4.48, 1.39], "O80": [10.01, 2.91, 7.54], "O81": [-0.17, 5.59, 8.64], "O84": [3.45, 3.85, 9.35], "O85": [2.17, 10.14, 2.51], "O86": [2.39, 2.35, 3.8], "O87": [2.34, 9.44, 7.32], "O88": [7.33, 4.2, 3.87], "O89": [9.52, 8.05, 8.54], "Zr91": [2.22, 1.11, 1.76], "Zr93": [1.63, 4.69, 9.57], "Zr96": [9.08, 4.07, 5.37], "Zr98": [3.92, 9.21, 3.26], "Zr100": [9.91, 7.83, 5.1], "Zr102": [8.49, 6.49, 9.48], "Zr103": [1.2, 2.29, 6.72], "Zr104": [5.61, 6.36, 1.19], "Zr105": [4.06, 1.39, 4.64], "Zr106": [1.58, 10.52, 9.26], "Zr109": [0.69, 7.63, 8.02], "Si110": [9.39, 4.47, 7.93]}}, {"charge": "0", "unpaired_electrons": 0, "carriers": "on or beside the defect", "lowest_of_the_charges_tried_at_fermi_levels": "above 3.78 eV and below 4.59 eV", "formation_energy_in_r2scan_ev": 8.57, "bonds_of_the_added_Si": "O at 1.83, Zr at 2.76, Zr at 2.94, Zr at 3.01, Zr at 3.04 Å", "new_bonds_between_anions": ["O81–Si110 at 1.83 Å"], "other_minima": [{"uncorrected_energy_over_this_in_hse06_ev": 0.53, "unpaired_electrons": 0}], "unpaired_electrons_tried_in_either_method": [0, 2], "starts": {"HSE06": 2, "r²SCAN": 25}, "largest_force_ev_per_angstrom": 0.034, "relaxed_positions_of_atoms_that_moved_over_0.15_angstrom": {"Al2": [6.73, 5.64, 6.82], "Al4": [0.54, 2.88, 3.55], "Al5": [4.55, 10.82, 9.81], "Al6": [6.17, 10.8, 2.17], "Al8": [9.12, 9.69, 7.62], "Al9": [1.73, 5.32, 5.72], "Al12": [4.2, 6.58, 8.19], "Al13": [7.41, 6.2, 4.06], "Al14": [9.95, 4.39, 1.13], "Al15": [4.18, 2.97, 0.18], "Al17": [9.44, 0.89, 5.39], "Al18": [6.14, 3.31, 4.91], "Al19": [4.41, 6.52, 4.95], "Al20": [0.94, 8.92, 2.79], "O21": [3.32, 10.54, 5.23], "O23": [8.62, 3.25, 1.11], "O24": [4.54, 8.14, 1.65], "O25": [9.48, 2.26, 4.07], "O28": [8.36, 0.16, 6.61], "O29": [8.87, 5.95, 5.08], "O30": [0.91, 8.97, 4.52], "O31": [7.27, 6.9, 7.88], "O33": [0.2, 4.43, 2.63], "O34": [3.28, 9.65, 10.07], "O35": [4.47, 3.89, 5.22], "O36": [5.96, 10.58, 0.35], "O40": [0.58, 3.87, 5.16], "O42": [4.71, 5.98, 3.27], "O43": [3.62, 1.26, -0.07], "O44": [5.94, 1.6, 5.49], "O45": [6.96, 5.3, 10.22], "O46": [3.0, 2.06, 6.41], "O48": [4.51, 6.8, 9.98], "O49": [3.44, 5.92, 6.35], "O51": [10.22, 10.76, 8.61], "O52": [11.07, 1.53, 2.4], "O53": [6.17, 6.4, 5.34], "O54": [2.93, 3.12, 1.44], "O55": [1.15, 1.66, 8.56], "O56": [4.36, 11.33, 2.66], "O57": [0.29, 3.45, 10.5], "O60": [8.81, 0.42, 0.27], "O61": [5.23, 2.79, 3.3], "O62": [5.36, 5.16, 7.87], "O63": [10.48, 7.19, 3.11], "O65": [3.99, 8.21, 4.99], "O66": [10.64, 9.13, 6.66], "O68": [2.24, 5.47, 3.95], "O69": [5.93, 2.66, 10.58], "O71": [7.78, 8.06, 0.13], "O72": [1.11, 8.58, 9.79], "O74": [0.97, 0.52, 0.31], "O77": [7.21, 1.3, 2.41], "O78": [2.44, 6.61, 8.76], "O79": [4.98, 4.48, 1.35], "O80": [9.54, 2.31, 6.51], "O81": [-0.14, 5.71, 8.77], "O83": [7.75, 9.8, 1.83], "O84": [3.46, 3.89, 9.31], "O85": [2.2, 10.17, 2.57], "O86": [2.41, 2.4, 3.71], "O87": [2.36, 9.46, 7.29], "O88": [7.33, 4.2, 3.85], "O89": [9.51, 8.07, 8.54], "Zr90": [3.92, 3.69, 7.23], "Zr91": [2.31, 1.1, 1.71], "Zr95": [9.21, 0.48, 2.3], "Zr96": [9.09, 3.94, 5.34], "Zr98": [3.96, 9.26, 3.27], "Zr99": [9.89, 1.7, 9.52], "Zr100": [9.91, 7.81, 5.13], "Zr102": [8.57, 6.5, 9.47], "Zr103": [0.9, 2.45, 6.8], "Zr104": [5.63, 6.39, 1.18], "Zr105": [3.98, 1.44, 4.68], "Zr106": [1.55, 10.54, 9.19], "Zr109": [0.71, 7.63, 8.02], "Si110": [9.65, 4.29, 8.02]}}, {"charge": "−1", "unpaired_electrons": 1, "carriers": "on or beside the defect", "lowest_of_the_charges_tried_at_fermi_levels": "above 4.59 eV and below 4.82 eV", "formation_energy_in_r2scan_ev": 12.27, "correction_included_in_hse06_ev": 0.01, "bonds_of_the_added_Si": "O at 1.84, Zr at 2.74, Zr at 2.91, Zr at 2.93, Zr at 2.98 Å", "new_bonds_between_anions": ["O81–Si110 at 1.84 Å"], "atoms_with_most_spin": [{"atom": "Zr92", "spin": 0.36, "from_the_added_atom_angstrom": 2.9, "bonds": "O at 2.08, O at 2.10, O at 2.15, O at 2.15, O at 2.48, O at 2.62, Si at 2.91 Å"}], "unpaired_electrons_tried_in_either_method": [1], "starts": {"HSE06": 1, "r²SCAN": 21}, "largest_force_ev_per_angstrom": 0.009, "relaxed_positions_of_atoms_that_moved_over_0.15_angstrom": {"Al2": [6.79, 5.64, 6.93], "Al4": [0.54, 2.88, 3.57], "Al5": [4.54, 10.81, 9.82], "Al6": [6.18, 10.81, 2.19], "Al8": [9.11, 9.67, 7.63], "Al9": [1.75, 5.32, 5.72], "Al12": [4.19, 6.59, 8.2], "Al14": [9.95, 4.37, 1.13], "Al15": [4.19, 2.98, 0.19], "Al17": [9.45, 0.89, 5.41], "Al18": [6.15, 3.31, 4.91], "Al19": [4.46, 6.54, 5.0], "Al20": [0.95, 8.92, 2.8], "O21": [3.32, 10.55, 5.24], "O23": [8.66, 3.2, 1.16], "O24": [4.53, 8.13, 1.68], "O25": [9.49, 2.25, 4.09], "O28": [8.37, 0.14, 6.61], "O29": [8.88, 5.95, 5.12], "O30": [0.92, 8.96, 4.53], "O31": [7.2, 6.97, 7.95], "O33": [0.2, 4.41, 2.63], "O34": [3.28, 9.64, 10.08], "O35": [4.46, 3.85, 5.23], "O36": [5.95, 10.57, 0.37], "O37": [7.41, 9.8, 8.58], "O39": [7.87, 1.77, 8.7], "O40": [0.58, 3.87, 5.17], "O42": [4.74, 5.97, 3.33], "O43": [3.63, 1.26, -0.05], "O44": [5.95, 1.59, 5.48], "O45": [6.98, 5.26, 10.34], "O46": [3.02, 2.04, 6.43], "O48": [4.52, 6.8, 9.99], "O49": [3.44, 5.92, 6.34], "O50": [5.97, 9.75, 3.64], "O51": [10.2, 10.74, 8.62], "O52": [11.08, 1.52, 2.43], "O54": [2.95, 3.11, 1.46], "O55": [1.14, 1.63, 8.57], "O56": [4.37, 11.34, 2.68], "O57": [0.28, 3.44, 10.5], "O60": [8.81, 0.4, 0.28], "O61": [5.25, 2.8, 3.3], "O62": [5.34, 5.18, 7.89], "O63": [10.48, 7.18, 3.13], "O65": [4.0, 8.22, 5.0], "O66": [10.64, 9.11, 6.67], "O68": [2.22, 5.46, 3.94], "O69": [5.94, 2.68, 10.59], "O71": [7.74, 8.04, 0.16], "O74": [0.98, 0.51, 0.34], "O77": [7.21, 1.31, 2.42], "O78": [2.43, 6.6, 8.77], "O79": [4.95, 4.51, 1.36], "O80": [9.55, 2.3, 6.54], "O81": [-0.17, 5.7, 8.78], "O83": [7.75, 9.79, 1.84], "O84": [3.44, 3.86, 9.32], "O85": [2.22, 10.16, 2.58], "O86": [2.42, 2.4, 3.73], "O87": [2.36, 9.48, 7.31], "O88": [7.34, 4.21, 3.87], "O89": [9.5, 8.06, 8.56], "Zr90": [3.95, 3.68, 7.26], "Zr91": [2.32, 1.1, 1.72], "Zr92": [6.95, 3.62, 8.95], "Zr95": [9.2, 0.49, 2.31], "Zr96": [9.09, 3.93, 5.37], "Zr98": [3.97, 9.26, 3.29], "Zr99": [9.85, 1.69, 9.52], "Zr100": [9.91, 7.8, 5.14], "Zr102": [8.53, 6.46, 9.48], "Zr103": [0.92, 2.45, 6.82], "Zr104": [5.66, 6.39, 1.19], "Zr105": [4.0, 1.46, 4.7], "Zr106": [1.53, 10.53, 9.2], "Zr109": [0.68, 7.6, 8.04], "Si110": [9.65, 4.26, 8.03]}}, {"charge": "−2", "unpaired_electrons": 0, "lowest_of_the_charges_tried_at_fermi_levels": "above 4.82 eV", "formation_energy_in_r2scan_ev": 16.24, "correction_included_in_hse06_ev": 0.23, "bonds_of_the_added_Si": "O at 1.85, Zr at 2.70, Zr at 2.86, Zr at 2.91, Zr at 2.93 Å", "new_bonds_between_anions": ["O81–Si110 at 1.85 Å"], "unpaired_electrons_tried_in_either_method": [0], "starts": {"HSE06": 1, "r²SCAN": 10}, "largest_force_ev_per_angstrom": 0.026, "relaxed_positions_of_atoms_that_moved_over_0.15_angstrom": {"Al1": [6.61, 8.6, 7.4], "Al3": [1.42, 10.01, 5.82], "Al4": [0.53, 2.88, 3.56], "Al5": [4.53, 10.8, 9.81], "Al6": [6.18, 10.82, 2.18], "Al8": [9.1, 9.66, 7.62], "Al9": [1.76, 5.32, 5.69], "Al12": [4.18, 6.6, 8.18], "Al14": [9.94, 4.37, 1.11], "Al15": [4.19, 2.98, 0.17], "Al17": [9.46, 0.88, 5.39], "Al18": [6.16, 3.32, 4.91], "Al20": [0.94, 8.92, 2.78], "O21": [3.32, 10.56, 5.22], "O22": [4.82, 8.12, 7.55], "O23": [8.67, 3.17, 1.18], "O24": [4.52, 8.11, 1.68], "O25": [9.49, 2.25, 4.09], "O28": [8.36, 0.13, 6.58], "O29": [8.89, 5.95, 5.12], "O30": [0.92, 8.96, 4.51], "O31": [7.1, 7.07, 8.02], "O33": [0.19, 4.41, 2.61], "O34": [3.26, 9.62, 10.07], "O35": [4.46, 3.83, 5.22], "O36": [5.94, 10.56, 0.36], "O39": [7.87, 1.74, 8.69], "O40": [0.59, 3.86, 5.16], "O42": [4.78, 5.96, 3.38], "O43": [3.62, 1.25, -0.05], "O44": [5.95, 1.6, 5.46], "O45": [6.99, 5.21, 10.39], "O46": [3.03, 2.03, 6.43], "O48": [4.52, 6.81, 9.97], "O49": [3.45, 5.94, 6.31], "O50": [5.97, 9.76, 3.62], "O51": [10.19, 10.72, 8.61], "O52": [11.08, 1.52, 2.42], "O54": [2.96, 3.1, 1.46], "O55": [1.16, 1.6, 8.55], "O56": [4.37, 11.34, 2.67], "O57": [0.26, 3.42, 10.49], "O60": [8.81, 0.39, 0.26], "O61": [5.26, 2.82, 3.28], "O62": [5.32, 5.18, 7.89], "O63": [10.47, 7.17, 3.12], "O65": [4.02, 8.23, 4.98], "O66": [10.62, 9.1, 6.66], "O68": [2.21, 5.45, 3.9], "O69": [5.93, 2.68, 10.58], "O71": [7.67, 8.02, 0.17], "O74": [0.99, 0.49, 0.34], "O77": [7.21, 1.32, 2.4], "O78": [2.42, 6.59, 8.74], "O79": [4.93, 4.55, 1.36], "O80": [9.57, 2.28, 6.55], "O81": [-0.2, 5.7, 8.74], "O82": [8.19, 8.62, 6.26], "O83": [7.74, 9.8, 1.83], "O85": [2.22, 10.16, 2.57], "O86": [2.42, 2.4, 3.73], "O87": [2.35, 9.51, 7.29], "O88": [7.34, 4.23, 3.87], "O89": [9.47, 8.05, 8.54], "Zr90": [3.97, 3.68, 7.26], "Zr91": [2.31, 1.1, 1.72], "Zr92": [7.0, 3.65, 8.9], "Zr93": [1.53, 4.6, 9.46], "Zr95": [9.19, 0.5, 2.29], "Zr96": [9.09, 3.92, 5.38], "Zr97": [3.73, 4.21, 3.05], "Zr98": [3.98, 9.27, 3.27], "Zr99": [9.84, 1.7, 9.48], "Zr100": [9.91, 7.8, 5.12], "Zr102": [8.48, 6.43, 9.44], "Zr103": [0.94, 2.45, 6.82], "Zr104": [5.68, 6.41, 1.16], "Zr105": [4.0, 1.47, 4.69], "Zr106": [1.51, 10.51, 9.19], "Zr108": [6.81, 3.23, 1.83], "Zr109": [0.64, 7.57, 8.04], "Si110": [9.65, 4.23, 8.0]}}]}